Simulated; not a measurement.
{"material": "amorphous Hf₅₃Zr₄₇ oxynitride with 13% N", "nominal_atomic_percent": {"Hf": 18.42, "N": 8.48, "O": 56.77, "Zr": 16.33}, "how_its_cells_were_made": "The learned potential PET-MAD-S 1.6 cooled 6 melts of about 99 atoms (starting temperature 4300 to 4500 K) at 95 to 290 K/ps, with its pressure corrected to DFT's, to 45% of their starting temperature, and then to 300 K in a few ps. VASP, in r²SCAN+rVV10 without spin, then relaxed each glass's atoms and volume at 0 K. Springs kept the hot anions from pairing. So fast a quench leaves more disorder than a real glass has, and the composition may really crystallise or unmix.", "cell": "Number 5 of 6. One cell's values scatter about the glass's.", "atoms_in_the_cell": {"Hf": 18, "N": 8, "O": 56, "Zr": 16}, "structure": {"method": "A learned potential's quench, last relaxed in r²SCAN+rVV10 by our DFT code.", "cubic_cell_side_angstrom": 10.579, "positions_angstrom": {"Hf": [[1.18, 2.14, 3.58], [4.45, 7.39, 8.02], [6.74, 4.41, 1.52], [2.76, 4.76, 2.92], [6.17, 10.24, 2.07], [4.45, 4.63, 9.74], [7.22, 1.88, 9.96], [0.63, 7.86, 2.16], [4.27, 2.05, 1.44], [2.07, 6.6, 10.22], [9.04, 1.1, 2.02], [6.0, 2.09, 4.45], [6.3, 3.64, 7.35], [10.0, 4.28, 1.38], [6.69, 9.36, 9.7], [2.86, 7.49, 4.98], [3.18, 10.31, 3.32], [9.4, 6.9, 10.04]], "N": [[2.3, 3.58, 4.55], [7.95, 3.08, 8.53], [2.38, 1.2, 1.97], [4.86, 0.96, 3.11], [0.07, 3.6, 10.15], [9.89, 2.79, 2.88], [7.53, 2.56, 5.83], [8.06, 0.1, 8.89]], "O": [[7.18, 5.05, 6.16], [1.83, 0.44, 4.74], [3.21, 5.47, 0.86], [10.28, 10.46, 3.0], [6.46, 8.37, 0.93], [9.97, 1.68, 7.77], [10.31, 0.87, 0.34], [3.11, 5.69, 8.58], [10.26, 8.65, 9.18], [4.32, 3.5, 8.0], [1.46, 3.64, 1.87], [3.34, 2.68, 10.22], [1.78, 8.28, 0.62], [9.9, 4.52, 6.04], [4.32, 6.25, 6.04], [5.74, 5.68, 0.34], [7.07, 7.13, 5.0], [0.58, 6.41, 8.88], [0.42, 10.04, 7.07], [5.0, 3.68, 5.48], [2.08, 8.65, 3.32], [3.98, 6.39, 3.48], [5.33, 0.66, 0.27], [7.42, 1.12, 3.2], [1.45, 3.35, 7.38], [5.95, 1.61, 8.19], [7.07, 9.02, 3.39], [7.69, 0.12, 0.77], [6.07, 0.46, 5.75], [9.18, 5.45, 3.56], [6.95, 3.86, 3.58], [2.79, 8.15, 7.27], [0.41, 6.14, 0.92], [4.08, 7.48, 10.04], [1.72, 0.89, 9.04], [4.59, 3.79, 2.44], [3.32, 1.14, 6.89], [1.33, 6.27, 3.43], [9.53, 7.24, 6.63], [8.18, 2.93, 0.96], [5.76, 3.19, 0.14], [10.39, 1.72, 5.2], [6.19, 8.17, 7.17], [9.32, 8.08, 1.28], [4.4, 9.09, 2.11], [8.46, 9.94, 5.77], [6.33, 6.2, 2.68], [4.88, 9.65, 8.76], [1.7, 5.99, 6.09], [9.72, 7.98, 3.84], [5.81, 5.6, 8.3], [7.73, 7.75, 9.2], [4.28, 8.98, 4.88], [8.39, 5.62, 1.02], [0.95, 8.22, 5.43], [8.78, 5.55, 8.63]], "Zr": [[6.29, 9.09, 5.3], [5.81, 5.54, 4.63], [8.09, 7.32, 2.73], [9.92, 3.81, 8.21], [1.41, 2.12, 0.14], [10.3, 9.85, 4.91], [7.81, 0.94, 6.96], [4.04, 0.98, 8.65], [4.78, 7.21, 1.41], [2.97, 4.35, 6.51], [1.31, 1.38, 6.74], [8.89, 3.5, 4.63], [10.46, 6.25, 5.02], [0.75, 7.96, 7.48], [10.16, 0.05, 9.07], [7.66, 6.67, 7.3]]}}, "density": {"method": "The volume that VASP's r²SCAN+rVV10 gave after the learned potential's quench.", "known_error": "It was 4% from the measured density (root mean square) in 45 oxide glasses and dense films.", "g_per_cm3": 7.97}, "thermal_conductivity": {"method": "Calculated by the harmonic theory of Allen and Feldman, in r²SCAN+rVV10 without spin, by our plane-wave PAW DFT code. That relaxed the cell's atoms again at its volume, to 0.003 eV/Å, and found its force constants by perturbation theory, at 500 eV and Γ. They were interpolated to 4×4×4 wavevectors, with the long-ranged forces of the Born charges. A mode's diffusivity sums its couplings to the others by the heat flux, and we gave that sum's delta function a Gaussian's standard deviation of 1.2 meV, which is four spacings of the lower half of the modes. The modes have Bose–Einstein statistics, and the structure is frozen at every temperature. Anharmonicity, the long free paths of sound waves, any electrons' heat and a film's interfaces are left out.", "known_error": "It usually reads low, and it failed its check on films. For about 55 bulk oxide glasses at room temperature, it gave a median 0.8 of the measured value, and 0.65 to 1.1 for eight in ten. About a quarter of those were measured as diffusivities, which we multiplied by our own heat capacities. For 19 oxide and nitride films the median was 0.8 too, but that range was 0.5 to 1.6, and it predicted the changes between one laboratory's films no better than assuming none. In–Zn and In–Ga–Zn oxides read 0.45 to 0.75, and no oxide of Hf or Zr could be checked. Other temperatures are nearly unchecked, and the cold values can be much lower still, as Si₃N₄'s was at 100 K.", "at_300_k_w_per_m_k": 0.918, "along_x_y_and_z_at_300_k_w_per_m_k": [0.922, 0.869, 0.962], "by_temperature_w_per_m_k": {"100 K": 0.437, "150 K": 0.619, "200 K": 0.754, "250 K": 0.85, "300 K": 0.918, "400 K": 1.0, "500 K": 1.05, "600 K": 1.07}}, "dielectric_response": {"method": "Perturbation theory in r²SCAN+rVV10 by our DFT code, on a shifted 2×2×2 mesh, with the ions' part from the harmonic modes at Γ. One soft mode can dominate that part in a cell.", "known_error": "These weren't themselves checked against measurements. In 356 oxide cells both constants were a median 2% above those of a method in VASP, whose static constant erred by about 25% against measured oxides. That one was 1.6 to 1.8 times too high for five of nine films with much La or Zr, and only 0.4 to 0.6 of the four highest measured constants, those of Nb₂O₅, SrTa₂O₆, LaLuO₃ and a bismuth borate.", "electronic_dielectric_constant": 5.17, "static_dielectric_constant": 25.1, "mean_born_charges_e": {"Hf": 4.95, "N": -3.31, "O": -2.62, "Zr": 5.25}}, "notes_on_the_results": {"remarks": ["1 of the 6 melts showed Bragg peaks at first, and ended amorphous only when cooled again, faster."]}, "run_times": ["r²SCAN+rVV10 relaxation, perturbation theory with a field and Allen–Feldman sums in our DFT code (98 atoms): 745 s on 16 vCPUs (AMD EPYC)."]}